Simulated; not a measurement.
{"material": "amorphous SiO₂/largely crystalline HfO₂ with an oxide layer of 75% Pr and 25% Gd", "family": "dipole layers between amorphous silica and largely crystalline hafnia", "design": {"dopant": "Pr", "codopant": "Gd", "share": 25}, "added_cations_1e14_per_cm2": {"Gd": 1.81, "Pr": 5.44}, "method": "Learned potentials made this structure. NEP89 quenched the two films, and PET-MAD relaxed them, and then, with every mass set to 25 u, melted the middle of the stack at 5000 K, held it at 3200 K for 4.5 ps, cooled it to 1400 K in 9 ps and then to 100 K, and relaxed it. r²SCAN in VASP at 420 eV (PAW, Γ point, dipole correction) then relaxed it for up to 12 steps, towards 0.12 eV/Å. Atoms tagged 0 stayed where the potentials put them, and those tagged 2 moved as one body. A threshold shift is the vacuum step of a blank, which is the same stack with a layer of HfO₂, less this stack's. The learned potential is poor for open 4f shells, so it melted Y in place of Gd, and only the DFT relaxation tells the two apart. There Gd is trivalent, with its 4f electrons held in the core, so their levels are left out of the gap. The learned potential is poor for open 4f shells, so it melted La in place of Pr, and only the DFT relaxation tells the two apart. There Pr is trivalent, with its 4f electrons held in the core, so their levels are left out of the gap. Our DFT code has no PAW file of Eu, Gd or Yb with 4f in the core, so VASP calculated these cells. The undoped ones are our DFT code's.", "check_against_measurements": "This method missed its check: for six elements, differences between mean shifts were 0.32 V off, where 0.25 was allowed and predicting no change gives 0.44. That supports a large change's direction, and not its size. The other quantities are unchecked. Measured with Gd alone, in other stacks: about −0.35 V from a cap of unknown dose, though +0.11 V without the gate's silicon overlayer (Caraveo-Frescas et al., Applied Physics Letters, 2012). No measured shift was compared for Pr.", "limits": "There is no silicon channel, gate metal or fixed charge, and the layer was put at the interface by hand. The potentials have no explicit long-range electrostatics. PET-MAD's energies favour large dipoles more than r²SCAN's do, so it probably exaggerates differences between layers. The slab's free faces can set its gap. The melt's height is fixed by an assumed volume for each oxide, which the added thickness mostly repeats.", "note": "This is one small glass. Its step scatters from glass to glass by 0.6 to 1.2 V, depending on the layer, so only the mean of many is a prediction. A state's shares are of its weight inside VASP's PAW spheres, and another division would give other shares.", "caution": "Some of these results are doubtful; see the notes after them.", "zero_of_the_shifts": "The blank only adds HfO₂ to HfO₂, which should shift nothing, yet its vacuum step lies 0.26 ± 0.05 V from that of the stack with no layer, for an unknown cause. So the zero of these shifts is unsure by about that much, and those from the blank were mostly more negative than the measured ones.", "threshold_shift_of_all_cells_V": {"mean": -0.551, "standard_error": 0.065, "cells": 128, "mean_from_the_stack_with_no_layer": -0.287}, "r2SCAN": {"vacuum_step_hafnia_less_silica_eV": -1.617, "slab_gap_eV": 4.128, "highest_filled_state_shares": {"O": 0.94, "Si": 0.01, "Hf": 0.0, "Pr": 0.03, "Gd": 0.02}, "lowest_empty_state_shares": {"O": 0.28, "Si": 0.02, "Hf": 0.24, "Pr": 0.43, "Gd": 0.03}, "threshold_shift_V": 0.387, "largest_force_left_eV_per_angstrom": 0.069, "dopants": {"Gd": {"effective_coordination_number": 5.61, "oxygen_bond_angstrom": 2.307, "share_of_its_oxygens_on_Si": 0.45, "share_of_its_oxygens_on_Hf": 0.55}, "Pr": {"effective_coordination_number": 5.19, "oxygen_bond_angstrom": 2.419, "share_of_its_oxygens_on_Si": 0.64, "share_of_its_oxygens_on_Hf": 0.4}}, "Si_O_Si_bridges": 39, "oxygens_on_one_Si": 18, "O_O_bonds": 0}, "structure_from_the_learned_potentials": {"cell_angstrom": [10.5, 10.5, 30.0], "elements": "O Si O O Si Si O O O O O Si O Si O Si O O Si O O O O Si Si O Si O Si O Si O O O Si Si O O Si O O O Si O Si O Si Si Si O O O Si Si O O O Si O O O O O O O Si O O O O O O O O O Hf Hf O O O O O O O O Hf O O O O O O O Hf O O O O O O Hf Hf O O O O Hf O Hf Hf O O O Hf Hf O O O O Hf O O O Hf O Hf O O O Hf Hf Hf O Hf O Hf O Hf Hf Hf Hf O O Hf O O Pr O O Pr O O Gd O O Pr Gd O Pr O O O Pr Pr", "tags": "10000011001001100010110110111100101010111001000100110000111000100000101021221112222212211222121221111221111112211112122111212222222222111122111111111111111111111111", "positions_angstrom": [[8.327, 9.517, 9.928], [5.124, 1.172, 6.508], [5.323, 3.706, 8.846], [8.865, 1.651, 6.21], [7.66, 2.62, 6.729], [10.136, 1.412, 7.181], [9.627, 2.062, 13.229], [3.985, 0.522, 10.582], [8.237, 4.099, 6.477], [4.528, 6.225, 8.852], [10.472, 9.95, 12.607], [8.641, 9.618, 8.337], [7.549, 8.554, 5.486], [5.289, 0.793, 11.485], [2.614, 3.811, 12.679], [0.167, 6.698, 8.872], [8.772, 8.165, 7.635], [3.753, 8.69, 9.313], [2.999, 10.051, 9.713], [9.89, 0.076, 8.059], [8.748, 3.372, 10.564], [10.0, 0.606, 16.346], [0.75, 8.021, 8.075], [9.456, 6.393, 17.513], [1.657, 9.884, 12.435], [2.434, 0.303, 8.371], [7.149, 8.875, 10.825], [7.717, 7.058, 14.207], [2.082, 4.428, 11.259], [3.315, 4.329, 10.22], [5.025, 7.752, 8.896], [9.002, 6.321, 5.667], [6.191, 1.879, 10.596], [10.246, 2.674, 8.209], [0.021, 1.11, 12.295], [6.013, 2.256, 9.042], [1.681, 1.071, 12.725], [3.163, 4.462, 7.448], [10.1, 2.81, 9.917], [1.739, 5.927, 11.768], [7.719, 7.856, 11.925], [3.552, 1.296, 6.127], [1.809, 5.321, 7.146], [2.332, 9.032, 13.574], [9.44, 5.14, 6.695], [1.423, 5.681, 8.699], [2.34, 0.419, 6.761], [6.941, 6.674, 12.839], [8.935, 7.883, 6.027], [7.305, 10.165, 7.613], [1.925, 9.616, 10.861], [8.241, 6.331, 18.556], [4.047, 4.688, 8.84], [1.264, 8.144, 6.526], [5.156, 1.198, 8.145], [0.493, 4.634, 6.426], [6.202, 7.939, 9.938], [10.063, 0.804, 17.928], [10.346, 1.355, 10.703], [9.471, 5.82, 8.173], [0.996, 1.225, 6.356], [10.416, 8.448, 5.623], [9.934, 4.945, 16.905], [2.024, 6.709, 6.28], [6.22, 2.295, 6.017], [6.49, 9.203, 6.565], [7.465, 2.416, 8.334], [5.609, 8.139, 7.42], [10.191, 7.147, 10.303], [2.268, 9.375, 6.239], [0.812, 3.705, 10.559], [5.518, 10.246, 5.83], [4.441, 4.983, 24.464], [5.672, 5.042, 20.782], [6.925, 10.232, 22.697], [8.4, 3.233, 24.084], [7.032, 7.746, 19.354], [5.637, 8.406, 20.822], [0.516, 10.118, 18.594], [1.675, 3.229, 22.698], [4.443, 8.481, 24.461], [6.922, 3.234, 22.701], [9.648, 3.241, 22.496], [4.443, 1.482, 24.461], [7.741, 5.33, 12.366], [5.81, 4.983, 22.991], [4.4, 10.234, 22.504], [0.716, 4.194, 20.315], [0.373, 6.921, 18.13], [1.675, 6.729, 22.7], [2.001, 1.477, 24.511], [9.695, 1.485, 24.45], [3.031, 1.321, 20.223], [0.562, 4.98, 22.983], [8.264, 8.866, 20.343], [7.255, 8.484, 24.512], [2.0, 4.977, 24.513], [4.204, 1.126, 15.85], [2.786, 6.574, 18.785], [3.227, 8.687, 20.179], [6.082, 4.291, 16.04], [0.565, 8.478, 22.981], [4.397, 6.735, 22.506], [0.191, 2.333, 18.173], [4.909, 8.619, 15.892], [6.795, 8.852, 17.78], [6.151, 3.362, 19.82], [8.029, 3.6, 19.877], [4.103, 7.25, 17.154], [0.565, 1.479, 22.98], [7.256, 1.482, 24.511], [1.78, 3.014, 15.898], [4.72, 0.133, 18.385], [5.556, 10.346, 16.54], [2.565, 3.367, 20.647], [2.001, 8.481, 24.512], [2.934, 3.532, 18.682], [6.924, 6.732, 22.701], [1.678, 10.23, 22.695], [1.623, 8.279, 19.037], [8.869, 0.886, 19.029], [9.111, 7.575, 16.417], [9.694, 4.985, 24.457], [9.8, 2.882, 20.052], [9.695, 8.481, 24.452], [8.401, 6.731, 24.085], [4.395, 3.238, 22.506], [9.648, 6.734, 22.496], [7.253, 4.982, 24.514], [3.146, 3.228, 24.09], [8.402, 10.231, 24.081], [5.812, 1.482, 22.99], [9.651, 10.233, 22.496], [3.148, 10.229, 24.087], [0.546, 8.578, 20.772], [7.174, 7.986, 15.86], [5.749, 1.552, 20.763], [4.156, 6.695, 20.432], [3.147, 6.728, 24.09], [5.813, 8.483, 22.989], [4.43, 10.413, 20.366], [7.144, 9.925, 15.433], [5.862, 3.419, 17.842], [9.74, 10.041, 20.46], [5.358, 6.603, 12.873], [0.273, 1.392, 20.92], [3.235, 6.057, 13.693], [5.091, 1.547, 12.865], [0.813, 6.832, 14.313], [7.512, 3.12, 12.453], [5.274, 6.769, 18.757], [3.065, 5.145, 21.026], [1.686, 4.931, 17.54], [3.012, 5.998, 16.134], [2.491, 8.714, 17.207], [10.012, 6.573, 12.372], [3.381, 2.351, 14.126], [6.271, 10.008, 11.579], [0.778, 8.62, 15.484], [4.651, 4.019, 14.752], [7.65, 3.574, 15.064], [5.944, 6.278, 16.263], [2.752, 1.479, 17.684], [9.934, 2.91, 15.562]]}, "structure_after_r2SCAN": {"cell_angstrom": [10.5, 10.5, 30.0], "elements": "O Si O O Si Si O O O O O Si O Si O Si O O Si O O O O Si Si O Si O Si O Si O O O Si Si O O Si O O O Si O Si O Si Si Si O O O Si Si O O O Si O O O O O O O Si O O O O O O O O O Hf Hf O O O O O O O O Hf O O O O O O O Hf O O O O O O Hf Hf O O O O Hf O Hf Hf O O O Hf Hf O O O O Hf O O O Hf O Hf O O O Hf Hf Hf O Hf O Hf O Hf Hf Hf Hf O O Hf O O Pr O O Pr O O Gd O O Pr Gd O Pr O O O Pr Pr", "tags": "10000011001001100010110110111100101010111001000100110000111000100000101021221112222212211222121221111221111112211112122111212222222222111122111111111111111111111111", "positions_angstrom": [[8.336, 9.526, 9.931], [5.124, 1.172, 6.508], [5.323, 3.706, 8.846], [8.865, 1.651, 6.21], [7.66, 2.62, 6.729], [10.136, 1.412, 7.181], [9.669, 2.016, 13.165], [3.972, 0.479, 10.607], [8.237, 4.099, 6.477], [4.528, 6.225, 8.852], [10.434, 9.909, 12.542], [8.641, 9.618, 8.337], [7.549, 8.554, 5.486], [5.314, 0.714, 11.459], [2.533, 3.889, 12.654], [0.167, 6.698, 8.872], [8.772, 8.165, 7.635], [3.753, 8.69, 9.313], [2.981, 10.034, 9.707], [9.89, 0.076, 8.059], [8.716, 3.23, 10.587], [10.127, 0.34, 16.14], [0.75, 8.021, 8.075], [9.506, 6.201, 17.274], [1.603, 9.75, 12.398], [2.434, 0.303, 8.371], [7.186, 8.816, 10.812], [7.742, 6.784, 14.052], [2.054, 4.462, 11.201], [3.285, 4.257, 10.183], [5.025, 7.752, 8.896], [9.002, 6.321, 5.667], [6.206, 1.795, 10.564], [10.246, 2.674, 8.209], [0.07, 1.056, 12.242], [6.013, 2.256, 9.042], [1.711, 0.938, 12.73], [3.163, 4.462, 7.448], [10.091, 2.793, 9.912], [1.748, 5.999, 11.598], [7.758, 7.733, 11.856], [3.552, 1.296, 6.127], [1.809, 5.321, 7.146], [2.259, 8.807, 13.487], [9.44, 5.14, 6.695], [1.423, 5.681, 8.699], [2.34, 0.419, 6.761], [6.874, 6.557, 12.692], [8.935, 7.883, 6.027], [7.305, 10.165, 7.613], [1.901, 9.555, 10.824], [8.38, 6.129, 18.409], [4.047, 4.688, 8.84], [1.264, 8.144, 6.526], [5.156, 1.198, 8.145], [0.493, 4.634, 6.426], [6.222, 7.916, 9.912], [10.133, 0.55, 17.73], [10.499, 1.359, 10.657], [9.471, 5.82, 8.173], [0.996, 1.225, 6.356], [10.416, 8.448, 5.623], [9.972, 4.732, 16.714], [2.024, 6.709, 6.28], [6.22, 2.295, 6.017], [6.49, 9.203, 6.565], [7.465, 2.416, 8.334], [5.609, 8.139, 7.42], [10.152, 7.16, 10.284], [2.268, 9.375, 6.239], [0.699, 3.82, 10.578], [5.518, 10.246, 5.83], [4.526, 4.71, 24.198], [5.78, 4.789, 20.548], [7.011, 9.959, 22.431], [8.486, 2.96, 23.818], [7.088, 7.51, 19.112], [5.724, 8.137, 20.585], [0.621, 9.89, 18.383], [1.761, 2.956, 22.432], [4.528, 8.208, 24.195], [7.008, 2.961, 22.435], [9.733, 2.968, 22.23], [4.529, 1.209, 24.195], [7.51, 5.161, 12.166], [5.896, 4.71, 22.725], [4.486, 9.962, 22.238], [0.783, 3.97, 20.15], [0.47, 6.828, 17.695], [1.761, 6.456, 22.434], [2.086, 1.204, 24.245], [9.781, 1.212, 24.184], [3.099, 1.064, 19.993], [0.647, 4.707, 22.717], [8.322, 8.626, 20.094], [7.34, 8.211, 24.246], [2.085, 4.704, 24.247], [4.143, 0.903, 15.66], [2.85, 6.356, 18.558], [3.312, 8.45, 19.962], [6.211, 4.159, 15.909], [0.65, 8.206, 22.715], [4.482, 6.462, 22.24], [0.238, 2.086, 17.972], [4.937, 8.426, 15.636], [6.773, 8.599, 17.547], [6.225, 3.102, 19.617], [8.1, 3.286, 19.609], [4.191, 7.078, 16.941], [0.651, 1.206, 22.714], [7.341, 1.209, 24.245], [1.823, 2.869, 15.743], [4.758, -0.092, 18.153], [5.534, 10.165, 16.297], [2.637, 3.114, 20.405], [2.086, 8.208, 24.246], [2.966, 3.277, 18.451], [7.01, 6.459, 22.436], [1.763, 9.957, 22.429], [1.722, 8.044, 18.817], [8.92, 0.586, 18.798], [9.059, 7.379, 16.212], [9.779, 4.712, 24.191], [9.884, 2.66, 19.875], [9.781, 8.208, 24.186], [8.487, 6.458, 23.819], [4.481, 2.965, 22.24], [9.733, 6.461, 22.23], [7.339, 4.709, 24.248], [3.231, 2.956, 23.824], [8.487, 9.958, 23.816], [5.898, 1.209, 22.724], [9.736, 9.96, 22.23], [3.233, 9.956, 23.822], [0.614, 8.31, 20.519], [7.155, 7.834, 15.608], [5.823, 1.274, 20.529], [4.226, 6.445, 20.192], [3.233, 6.456, 23.824], [5.899, 8.21, 22.723], [4.496, 10.17, 20.121], [7.152, 9.788, 15.228], [5.935, 3.229, 17.664], [9.809, 9.77, 20.215], [5.302, 6.715, 12.763], [0.334, 1.127, 20.672], [3.114, 6.278, 13.468], [5.184, 1.518, 12.825], [0.669, 6.647, 14.122], [7.438, 2.946, 12.474], [5.337, 6.525, 18.545], [3.18, 4.87, 20.764], [1.773, 4.712, 17.229], [3.043, 5.933, 15.864], [2.596, 8.578, 17.045], [9.893, 6.221, 12.224], [3.384, 2.341, 14.025], [6.284, 9.924, 11.587], [0.715, 8.368, 15.458], [4.814, 3.86, 14.66], [7.751, 3.405, 14.923], [5.999, 6.129, 16.109], [2.75, 1.212, 17.497], [9.963, 2.67, 15.46]]}, "notes_on_the_results": {"known_limit": "Where our DFT code holds a lanthanide's 4f shell in the core, it uses pslibrary's PAW files with an added f projector. That projector was set by agreement with VASP, so a repeat in VASP isn't wholly independent. "}, "run_times": ["melt and quench of 2 cells with the learned potential PET-MAD, 64 runs (164 atoms): 1,934 to 5,823 s each on 4 vCPUs (AMD EPYC, Intel Xeon).", "r²SCAN relaxation in VASP, 128 runs (164 atoms): 898 to 4,539 s each on 16 vCPUs (AMD EPYC, Intel Xeon).", "HSE06 single point in VASP, 4 runs (164 atoms): 1,324 to 2,390 s each on 16 vCPUs (AMD EPYC, Intel Xeon)."]}